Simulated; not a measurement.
{"formula": "Ge2S3", "space_group": "Pnma", "property": "dielectric response", "method": {"name": "r²SCAN perturbation theory for the field, and r²SCAN+rVV10 finite displacements for the vibrations, at 0 K", "program": "dft", "known_error": "In our tests against measurements, in r²SCAN, electronic permittivities of main-group and closed-shell compounds were typically 4% too high (65 crystals), and static ones under 20 were 4% off (85, mostly measured at room temperature)."}, "notes": ["In our tests on crystals that have gaps under 1.5 eV and no Pb or Bi, the electronic permittivity was up to 40% off.", "The indices and the reflectance, at normal incidence, hold well below the gap and above the vibrations, and the polarisability is by Clausius and Mossotti's relation. A single permittivity is a mean over directions, and the single index and the reflectance follow from the mean electronic permittivity. The principal indices are listed lowest first, and the birefringence is their spread.", "Tensors have x along a and y in the plane of a and b, and a Born tensor is that of the atom at its site's listed position, with a row for each direction of the field. An element's sites are numbered in the structure's order.", "The listed frequencies are harmonic, at Γ and transverse, with each degenerate set given once. Stability away from Γ wasn't calculated."], "caution": "Some of these results are doubtful; see the notes after them.", "values": {"static_permittivity": 16.3, "electronic_permittivity": 8.95, "ionic_permittivity": 7.31, "refractive_index": 2.99, "principal_refractive_indices": [2.849, 2.997, 3.124], "birefringence": 0.275, "reflectance_below_the_gap": 0.249, "electronic_polarisability_Å3_per_formula_unit": 17.9, "static_permittivity_tensor": [[14.1, 0, 0], [0, 21.3, 0], [0, 0, 13.3]], "electronic_permittivity_tensor": [[8.98, 0, 0], [0, 9.76, 0], [0, 0, 8.12]], "born_charges_e": [{"site": "Ge1", "mean": 2.25, "tensor": [[1.85, 0, -0.17], [0, 2.59, 0], [-0.52, 0, 2.3]]}, {"site": "Ge2", "mean": 3.8, "tensor": [[4.06, 0, 0.65], [0, 4.99, 0], [1.18, 0, 2.34]]}, {"site": "S1", "mean": -1.96, "tensor": [[-1.8, 0, 0.02], [0, -2.38, 0], [-0.43, 0, -1.7]]}, {"site": "S2", "mean": -2.17, "tensor": [[-2.19, 0, 0.29], [0, -2.41, 0], [0.81, 0, -1.92]]}, {"site": "S3", "mean": -1.92, "tensor": [[-1.92, 0, 0], [0, -2.79, 0], [-0.17, 0, -1.03]]}], "infrared_active_frequencies_cm-1": [41, 47, 62, 75, 102, 168, 173, 192, 207, 234, 241, 244, 264, 267, 279, 290, 321, 324, 330, 336, 350, 364], "permittivity_that_each_adds": [0.14, 0.17, 0.65, 0.11, 0.11, 0.01, 0.07, 0.88, 2.38, 0.59, 0.34, 0.49, 0.73, 0.0, 0.26, 0.11, 0.0, 0.03, 0.02, 0.03, 0.15, 0.04], "other_optical_frequencies_cm-1": [33, 52, 52, 72, 76, 92, 95, 97, 103, 111, 112, 113, 191, 202, 203, 204, 205, 207, 222, 234, 239, 239, 246, 247, 248, 281, 293, 301, 307, 323, 332, 336, 338, 343, 348], "highest_polar_longitudinal_frequency_cm-1": 369}, "measured": ["Measured on Ge2S3 (amorphous): refractive index 2.3 (infrared).", "Measured on Ge40S60 (amorphous): refractive index 2.3.", "Measured on Ge40S60 (amorphous): refractive index 2.3 (glass)."], "structure": {"cell": {"a": 8.741, "b": 3.472, "c": 13.639}, "sites": [["Ge", "4c", 0.0546, 0.25, 0.1631], ["Ge", "4c", 0.1523, 0.25, 0.5518], ["S", "4c", 0.025, 0.25, 0.3962], ["S", "4c", 0.1759, 0.25, -0.0011], ["S", "4c", 0.2664, 0.25, 0.709]], "relaxed_in": "r²SCAN+rVV10", "starting_structure": "a guess, made by putting other elements into another crystal's structure, and relaxing or resizing it with learned potentials"}, "ground_state": {"method": "r²SCAN+rVV10", "program": "dft", "energy_above_hull_meV_per_atom": 83, "magnetic_order": "none"}, "notes_on_the_results": {"notes": ["The least direct gap is only 0.66 eV in r²SCAN+rVV10, whose gaps are usually too narrow, so the electronic permittivity and the figures that grow with it may be too large. In our tests r²SCAN's ε∞ was 7% above measurement in GaAs, but 29% in Cu₂O, whose band edge has d states.", "Of the 7.31 that the ions add to the mean permittivity, 2.38 comes from the vibration at 207 cm⁻¹ (kinetic energy 72% S and 28% Ge), 0.88 from that at 192 cm⁻¹ (86% S and 14% Ge) and 0.73 from that at 264 cm⁻¹ (77% S and 23% Ge). The lowest vibration that adds 0.1 or more is at 41 cm⁻¹ (63% Ge and 37% S), and adds 0.14. The polar vibrations' mean frequency, weighted by what each adds and taken over inverse squares, is 124 cm⁻¹.", "The lowest optical vibration's kinetic energy is 62% Ge and 38% S, and the highest one's 59% S and 41% Ge.", "The structure's symmetry forbids piezoelectricity.", "The remaining notes are on the crystal's structure and ground state.", "At its size, the gap in r²SCAN+rVV10 is typically 20 to 40% too narrow, by our tests, and can be under half the real one."]}, "run_times": {"this_property": ["r²SCAN+rVV10 finite-difference Γ-point phonons with their ground state (20 atoms, 96 k-points): 6.4 min on 16 vCPUs (Intel Xeon).", "r²SCAN DFPT permittivity and Born charges with their ground state (20 atoms, 96 k-points, further k-points of its own for the field's response): 2.4 min on 16 vCPUs (AMD EPYC).", "Together these used 2.3 vCPU-hours."]}}